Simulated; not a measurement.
{"formula": "LiMnF4·H2O", "space_group": "Pnma", "property": "lattice thermal conductivity", "of": {"temperature_K": 300}, "method": {"name": "the phonons' Boltzmann equation with three-phonon, four-phonon and isotope scattering but none by spins, and wave-like tunnelling between branches, on forces from r²SCAN+U", "program": "The DFT code, phono3py 4.13 and FourPhonon 1.3, with our own scripts for the force constants", "known_error": "In our tests near 300 K, some in PBEsol, crystals that were too anharmonic for this method or had imaginary modes came out at 0.3 to 4 times the measured value."}, "notes": ["The crystal is taken as perfectly ordered, and any mixing of its elements on one kind of site, as in a solid solution, would usually lower the conductivity, and greatly if their masses differ widely.", "The forces are those of the ferromagnetic state that was calculated, at 0 K. Heat that the spins carry is left out, and so is their scattering of phonons. That scattering would lower the lattice's part, above all where the spins are disordered. In our test at 300 K, MnF₂, MnO and MnTe, and NiO and Fe₂O₃ with a U, came out at 0.7 to 1.4 times their measured conductivities, but Cr₂O₃ at 3.4 times.", "An element's sites are numbered in the order in which the structure lists them.", "Wavevectors q are in the reciprocal axes of the conventional cell.", "The remaining notes are on the crystal's structure and ground state.", "In our tests on five chlorides and bromides, the gap in r²SCAN with a U was up to 1.5 eV too narrow. We have tested no fluoride, whose gap may be several eV too narrow.", "r²SCAN+U can choose the wrong magnetic order, or give one to a crystal that really has none."], "caution": "Some of these results are doubtful; see the notes after them.", "values": {"conductivity_W_per_m_K": null}, "structure": {"cell": {"a": 5.321, "b": 12.256, "c": 5.422}, "sites": [["Li", "4c", 0.2084, 0.25, 0.2694], ["Mn", "4a", 0, 0, 0], ["O", "4c", 0.4503, 0.25, 0.9565], ["H", "8d", 0.1029, 0.6864, 0.3642], ["F", "8d", 0.0364, 0.6407, 0.8885], ["F", "8d", 0.2198, 0.544, 0.3163]], "relaxed_in": "r²SCAN+U (U = 1.7 eV on Mn)", "starting_structure": "a calculated one from the Materials Project"}, "ground_state": {"method": "r²SCAN+U", "program": "dft", "energy_above_hull_meV_per_atom": 0, "magnetic_order": "ferromagnetic", "kind_of_order_is_decided_in_this_method": false}, "notes_on_the_results": {"notes": ["The conductivity isn't settled, since the calculation gives its phonons a mean width of 27.8% of their frequencies, counting none as over 100%, which is too wide for the method, whose limit is 8%. That width may be the method's error, since the crystal has stiff bonds, with phonons up to 3753 cm⁻¹, and where such bonds swing, as in a molecular ion, this method can overstate four-phonon scattering. Without four-phonon scattering, whose calculated rates are unsure once they are so high, the mean width would be 5.0%. The fitted force constants give no imaginary phonon.", "The solution itself came to 1.93 W/(m K), as a mean over directions. That and the figures below may be far off, and count as no values. In our tests, crystals that were too anharmonic mostly came out at 0.4 to 0.9 times their measured conductivities, but CuI at 4 times. The force constants were fitted to the forces in 40 randomly displaced supercells, with Born charges found by perturbation theory with PBEsol+U, on the crystal as relaxed in that, with a U of 3.9 eV on Mn.", "By direction, the solution came to 1.83 W/(m K) along a, 2.24 along b and 1.70 along c.", "The heat capacity is 3.02 MJ/(m³ K). In displacements as large as classical thermal motion's, the cubic forces are 19% of the harmonic ones. The strongest bonds set that figure, which says little of a loosely held atom. Over all the modes, most of which carry little heat, the phonons' widths are on average 27.8% of their frequencies, and would be 5.0% without four-phonon scattering. Four-phonon collisions make 24% of the scattering of those that carry the heat.", "Half of the heat is carried by phonons below 58 cm⁻¹, and nine tenths below 118, in a spectrum that reaches 3753 and whose widest gap runs from 1615 to 3656. Half is carried by free paths of over 8.8 nm, in modes that hold 0.54% of the heat capacity. Half is carried by phonons that are faster than 2.9 km/s, and half by those that live longer than 2.4 ps. These medians follow whichever modes still carry the heat, so more scattering can raise them.", "By frequency, 21% of the heat is carried below 40 cm⁻¹, and from there, in steps of 20 cm⁻¹, the shares are 31, 22, 11, 4, 3, 1 and 1%, with 5% above 180. By branch, counted from the lowest at each wavevector, the first 6 carry 26, 25, 15, 8, 11 and 1%, and the other 102 together 14%.", "These are the 8 modes with the largest shares of the heat on this mesh of 147 wavevectors, each with its number of equivalent wavevectors, its frequency, speed and lifetime, and their joint share: branch 3 at q = (0, 0, 1/7), ×2, 41 cm⁻¹, 4.4 km/s, 8.2 ps, 4.8%; branch 3 at q = (1/7, 0, 0), ×2, 43 cm⁻¹, 4.6 km/s, 6.7 ps, 4.4%; branch 1 at q = (1/7, 0, 1/7), ×4, 32 cm⁻¹, 2.5 km/s, 12 ps, 4.0%; branch 1 at q = (1/7, 1/3, 0), ×4, 41 cm⁻¹, 3.2 km/s, 5.5 ps, 3.0%; branch 2 at q = (0, 0, 1/7), ×2, 34 cm⁻¹, 3.8 km/s, 7.1 ps, 3.0%; branch 2 at q = (1/7, 0, 0), ×2, 34 cm⁻¹, 3.7 km/s, 6.8 ps, 2.9%; branch 2 at q = (0, 1/3, 0), ×2, 30 cm⁻¹, 3.2 km/s, 7.8 ps, 2.7%; branch 4 at q = (1/7, 0, 1/7), ×4, 66 cm⁻¹, 4.6 km/s, 2.5 ps, 2.7%. The modes nearest Γ also stand for the longer waves that the mesh misses, so their shares, and those of the lowest frequencies, depend on the mesh. The four-phonon rates are sampled at random, so the lifetime and share of a mode that is scattered mostly that way can be far off.", "It would be 24% higher without four-phonon scattering, the same with one isotope of each element, and the same by relaxation times. Tunnelling between modes gives 51% of it, or 0.98 W/(m K), which is left out of the shares of the heat above. Our own correction for the longest sound waves, which phono3py's mesh samples poorly, gives 10% of the conductivity. In grains of 100 nm, whose walls scatter every phonon, it is 1.81 W/(m K), or 94% as much. That includes 0.98 W/(m K) of tunnelling, which was calculated again with the walls' scattering added to the modes' widths. Of the heat in those grains, tunnelling aside, half is carried below 63 cm⁻¹ and nine tenths below 125, and the lowest three branches carry 62%. With tunnelling, the conductivity within such a grain is 1.70 W/(m K) along a, 2.16 along b and 1.57 along c. Tunnelling isn't calculated again for the mean values without four-phonon scattering and with one isotope of each element, but is held at 0.98 W/(m K).", "By the fitted force constants, the lowest optical mode at Γ is 60 cm⁻¹, moving the atoms mostly along a, with 53% of its kinetic energy on F (35% on F2 and 18% on F1) and 46% on Mn; and the lowest mode of the waves that double the cell, at q = (0, 1/2, 0), is 37 cm⁻¹, moving the atoms mostly along a, with 50% of its kinetic energy on F (27% on F2 and 23% on F1) and 37% on Mn. Under 40 cm⁻¹ the fit can be off by tens of cm⁻¹, and can hide a weak instability. A mode can be low because its atoms are heavy, so these shares needn't show which atom is held most loosely.", "At 300 K its phonons are strongly damped. Heat then also shifts their frequencies, which is left out, and can change the value by a third or more. The widths and the four-phonon share may be too high, and the conductivity too low, since the crystal has stiff bonds, with phonons up to 3753 cm⁻¹, and where such bonds swing, as in a molecular ion, this method can overstate four-phonon scattering. Hydrogen's zero-point motion is large, and its effect on the force constants is left out. In our test, r²SCAN gave LiH 1.5 times its measured conductivity, and NaH 3 times a pressed pellet's.", "A separate calculation of its harmonic spectrum, by frozen waves, found no imaginary mode at its own wavevectors.", "The remaining notes are on the crystal's structure and ground state.", "The magnetic order is undecided, since the lowest states are too close to rank with confidence.", "The gap depends on the order: in r²SCAN+U and on the same k-points, another state, with opposed spins and no net moment, has a gap that is 0.06 eV wider."]}, "run_times": {"this_property": ["Drawing of randomly displaced supercells: 2 s on 4 vCPUs (AMD EPYC).", "r²SCAN+U single point, 44 runs (spin-polarised): from 42 s (144 atoms, 6 k-points) to 2.5 min (144 atoms, 12 k-points) on 16 vCPUs (AMD EPYC), summing to 55 min.", "PBEsol+U single point, 2 runs (36 atoms, 36 k-points, spin-polarised): 23 to 24 s each on 4 vCPUs (AMD EPYC).", "PBEsol+U single point (36 atoms, 100 k-points, spin-polarised): 19 s on 16 vCPUs (AMD EPYC).", "PBEsol+U search for the lowest filling of the orbitals (36 atoms, 8 k-points, spin-polarised, light settings): 75 s on 4 vCPUs (AMD EPYC).", "PBEsol+U relaxation (36 atoms, 36 k-points, spin-polarised, 8 steps): 21 s on 16 vCPUs (AMD EPYC).", "PBEsol+U single point with band energies, 3 runs (36 atoms, 100 k-points, spin-polarised): from 16 s (bands at 6 k-points) to 34 s (bands at 71 k-points) on 16 vCPUs (AMD EPYC), summing to 69 s.", "PBEsol+U DFPT permittivity and Born charges with their ground state (36 atoms, 48 k-points, further k-points of its own for the field's response, spin-polarised): 78 s on 16 vCPUs (AMD EPYC).", "phono3py and FourPhonon, phonon Boltzmann transport with three-phonon scattering and randomly sampled four-phonon processes, after a fit of force constants to given forces (36 atoms, 147 three-phonon q-points): 7.4 min on 16 vCPUs (AMD EPYC).", "Together these used 18 vCPU-hours."]}}